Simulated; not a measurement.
{"formula": "LiErS2", "space_group": "R-3m", "property": "dielectric response", "method": {"name": "r²SCAN perturbation theory, at 0 K", "program": "our DFT code", "known_error": "In our tests against measurements, in r²SCAN, electronic permittivities of main-group and closed-shell compounds were typically 4% too high (65 crystals), and static ones under 20 were 4% off (85, mostly measured at room temperature), but no tested crystal had 4f in the core without being an oxide."}, "notes": ["The indices and the reflectance, at normal incidence, hold well below the gap and above the vibrations, and the polarisability is by Clausius and Mossotti's relation. A single permittivity is a mean over directions, and the single index and the reflectance follow from the mean electronic permittivity. The principal indices are listed lowest first, and the birefringence is their spread.", "Tensors have x along a and y in the plane of a and b, and a Born tensor is that of the atom at its site's listed position, with a row for each direction of the field.", "The listed frequencies are harmonic, at Γ and transverse, with each degenerate set given once. Stability away from Γ wasn't calculated.", "The remaining notes are on the crystal's structure and ground state.", "Er is calculated as trivalent, with its 4f electrons held in the core, so their moment and levels are left out. Its PAW file is pslibrary's, regenerated with an added f projector that was set by agreement with VASP.", "The gap in r²SCAN is usually too narrow, but the 4f levels that are left out, above all Pr's and Tb's, can really lie inside a wide gap, and make the real one narrower still."], "caution": "Some of these results are doubtful; see the notes after them.", "structure": {"cell": {"a": 3.865, "c": 18.463}, "sites": [["Li", "3a", 0, 0, 0], ["Er", "3b", 0, 0, 0.5], ["S", "6c", 0, 0, 0.2493]], "relaxed_in": "r²SCAN", "starting_structure": "a calculated one from the Materials Project"}, "values": {"static_permittivity": 18.0, "electronic_permittivity": 5.32, "ionic_permittivity": 12.7, "refractive_index": 2.31, "principal_refractive_indices": [2.169, 2.373, 2.373], "birefringence": 0.204, "reflectance_below_the_gap": 0.156, "electronic_polarisability_Å3_per_formula_unit": 11.2, "static_permittivity_tensor": [[19.4, 0, 0], [0, 19.4, 0], [0, 0, 15.2]], "electronic_permittivity_tensor": [[5.63, 0, 0], [0, 5.63, 0], [0, 0, 4.71]], "born_charges_e": [{"site": "Li", "mean": 1.36, "tensor": [[1.21, 0, 0], [0, 1.21, 0], [0, 0, 1.66]]}, {"site": "Er", "mean": 3.55, "tensor": [[4.15, 0, 0], [0, 4.15, 0], [0, 0, 2.35]]}, {"site": "S", "mean": -2.45, "tensor": [[-2.68, 0, 0], [0, -2.68, 0], [0, 0, -2.0]]}], "infrared_active_frequencies_cm-1": [143, 186, 196, 293], "permittivity_that_each_adds": [0.16, 9.01, 3.4, 0.1], "other_optical_frequencies_cm-1": [222, 292], "highest_polar_longitudinal_frequency_cm-1": 365}, "ground_state": {"method": "r²SCAN", "program": "our DFT code", "energy_above_hull_meV_per_atom": 0, "magnetic_order_without_4f_moments": "none"}, "notes_on_the_results": {"notes": ["The k-mesh may be coarse for the vibrations. It wasn't refined further, since a small error in their forces would change the static permittivity by under 4%.", "Of the 12.7 that the ions add to the mean permittivity, 9.01 comes from the vibration at 186 cm⁻¹ (kinetic energy 64% S, 19% Li and 17% Er) and 3.40 from that at 196 cm⁻¹ (54% S, 34% Li and 11% Er). The lowest vibration that adds 0.1 or more is at 143 cm⁻¹ (78% Li and 13% Er), and adds 0.16. The polar vibrations' mean frequency, weighted by what each adds and taken over inverse squares, is 188 cm⁻¹.", "The lowest optical vibration's kinetic energy is 78% Li and 13% Er, and the highest one's 63% Li, 19% S and 18% Er.", "The structure's symmetry forbids piezoelectricity.", "The remaining notes are on the crystal's structure and ground state.", "Only estimates put some other structures of this formula higher, so one may still be lower. They rest partly on a stored DFT result in VASP's r²SCAN, shifted by a fit to the scale of our DFT code's r²SCAN, and partly on a structure that a learned potential relaxed, and DFT didn't."]}, "run_times": {"this_property": ["Our DFT code, r²SCAN DFPT Γ-point phonons, permittivity and Born charges with their ground state (4 atoms, 108 k-points, 864-point k-mesh for the field's response in a reduced basis, 1,176-point k-mesh for the sum of the electric susceptibility): 65 s on 4 vCPUs (AMD EPYC)."]}}